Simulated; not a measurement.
{"formula": "NiPt2", "space_group": "I4/mmm", "property": "magnetocrystalline anisotropy and orbital moments", "method": {"name": "r²SCAN with spin–orbit coupling, in the projected form, by second variation, summed by tetrahedra", "program": "dft", "known_error": "On 20 ferromagnetic metals in our tests, given their measured structures and orders, it had the measured easy direction for 16 and the anisotropy constant within a factor of two for 10, but another order can reverse its sign. r²SCAN has no unique form for spins that can tilt. On 60 random magnets with small cells, in the DFT code but with smearing, older PAW data and coarser k-meshes, the spin–orbit part in its multicollinear form, which we trust less, differed from the projected form's by a median of 21%, and had the other sign for 6. In the projected form, second variation came within 10% of self-consistent runs for 56 of the 58 of those that had both."}, "notes": ["With so heavy an element, second variation can be a third off a self-consistent result.", "The anisotropy is for 0 K, and includes the dipolar energy. We haven't tested the orbital moments against measurements.", "The remaining notes are on the crystal's structure and ground state.", "r²SCAN can give a metal moments that are too large, or that the real one lacks, and can choose the wrong order."], "values": {"anisotropy_constant_MJ_per_m3": -7.88, "anisotropy_energy_meV_per_magnetic_atom": -2.0, "easy_plane_at_right_angles_to": "c", "direction_is_clear_of_the_k_point_error": true, "field_that_turns_it_out_of_the_plane_T": 40, "spin_magnetisation_T": 0.49, "orbital_moments_μB": {"spins along c": {"Ni": 0.025, "Pt": 0.081}, "spins along a": {"Ni": 0.01, "Pt": 0.091}}}, "structure": {"cell": {"a": 2.738, "c": 11.101}, "sites": [["Ni", "2a", 0, 0, 0], ["Pt", "4e", 0, 0, 0.3438]], "relaxed_in": "r²SCAN", "starting_structure": "a calculated one from the Alexandria database"}, "ground_state": {"method": "r²SCAN", "program": "dft", "energy_above_hull_meV_per_atom": 0, "magnetic_order": "ferromagnetic"}, "notes_on_the_results": {"notes": ["Spin–orbit coupling is added to the collinear state by second variation. In r²SCAN the spin moments within atomic spheres are Ni 1.10, Pt 0.37 μB. The magnetic atoms are taken to be those of Ni.", "The spins lie in the plane at right angles to c. Along c they cost 2.05 meV per magnetic atom more, so K = −7.88 MJ/m³, to within about 0.37 from the k-points and how they are summed.", "In meV per magnetic atom, the energy along a less that along c is made of −1.85 from spin–orbit coupling in second variation with smearing, −0.19 from removing the smearing and +0.00 from the dipolar fields between the atoms (without a sample's shape). Half the change in each element's spin–orbit energy is Ni +0.19, Pt −1.63. That splits what two elements cause together equally between them, and would add up to the first part if second order were exact.", "Orbital moments are means over a site's atoms, projected on orthogonalised (Löwdin) atomic orbitals, in second variation, and positive where parallel to the atom's spin.", "As a magnet it has no easy axis, and so no magnetic hardness.", "The dipolar part is summed over the spin density of the run without spin–orbit coupling. It leaves out each atom's field on itself, taking an atom to be all the points that lie nearest to it.", "In its projected form, r²SCAN sees the spin density only along the direction that is being tested, so a tilt of the spins away from that direction has no exchange field.", "The finest k-mesh has 30,375 points. The directions' energies are summed on it by tetrahedra, which have no smearing but converge more slowly with the k-mesh. The density, the spin and orbital moments and the elements' shares have a Gaussian smearing of 0.1 eV. The PAW data and the cutoff, of 627 eV, are the defaults of the DFT code."]}, "run_times": {"this_property": ["r²SCAN single point (3 atoms, 1,125 k-points, spin-polarised): 44 s on 4 vCPUs (Intel Xeon).", "NumPy and SciPy, dipolar sum over the spin density: 6 s on 4 vCPUs (Intel Xeon).", "r²SCAN single point with force-theorem magnetic anisotropy, continued from the converged state, 2 runs (3 atoms, 1,125 k-points, spin-polarised): 4.1 min (9,000-point k-mesh for the non-self-consistent bands) and 6.8 min (30,375-point k-mesh for the non-self-consistent bands) on 4 vCPUs (Intel Xeon).", "Together these used 47 vCPU-minutes."]}}